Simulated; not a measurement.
{"formula": "Rb4P2S6", "space_group": "P2_1/c", "property": "Bader charges", "method": {"name": "r²SCAN+rVV10, with Bader's analysis of the density", "program": "our DFT code", "known_error": "In our tests on over 100 crystals, our DFT code's and VASP's mean charges of an element differed by 0.01 e in the median, and by about 0.3 e at most, in perchlorates, where our DFT code's match a calculation with all the electrons."}, "notes": ["Sites are numbered by element in the order of the structure's list, and are given only where an element's atoms differ by 0.05 e or more.", "A Bader charge is not an oxidation state: in a salt it's usually smaller, and in an alloy it also counts how the atoms share the space.", "Our own script averages the atoms' charges, and gives any maximum of the density on a bond between two like atoms of a non-metal or metalloid to those atoms.", "The remaining notes are on the crystal's structure and ground state.", "The gap in r²SCAN+rVV10 is typically 20 to 30% too narrow, by our tests."], "structure": {"cell": {"a": 13.408, "b": 12.209, "c": 8.697, "beta": 92.32}, "sites": [["Rb", "4e", 0.0692, 0.1844, 0.3783], ["Rb", "4e", 0.2116, 0.6301, 0.7663], ["Rb", "4e", 0.3271, 0.569, 0.3428], ["Rb", "4e", 0.3957, 0.229, 0.2117], ["P", "4e", 0.069, 0.5016, 0.4281], ["P", "4e", 0.4302, 0.5363, 0.9406], ["S", "4e", 0.0317, 0.0603, 0.7193], ["S", "4e", 0.1036, 0.6637, 0.4207], ["S", "4e", 0.1749, 0.0897, 0.0438], ["S", "4e", 0.3152, 0.0626, 0.4959], ["S", "4e", 0.4153, 0.6902, 0.0264], ["S", "4e", 0.4537, 0.5394, 0.7114]], "relaxed_in": "r²SCAN+rVV10", "starting_structure": "a calculated one from the Materials Project"}, "values": {"mean_charges_e": {"Rb": 0.83, "P": 1.34, "S": -1.0}, "charges_of_unlike_sites_e": {"P1": 1.39, "P2": 1.3, "S1": -1.02, "S2": -1.02, "S3": -1.0, "S4": -0.99, "S5": -0.97, "S6": -0.99}, "mean_basin_volumes_Å3": {"Rb": 28.4, "P": 10.9, "S": 35.2}}, "ground_state": {"method": "r²SCAN+rVV10", "program": "our DFT code", "energy_above_hull_meV_per_atom": 0, "magnetic_order": "none"}, "notes_on_the_results": {"notes": ["The basins leave out 2% of the cell, where the density is under 0.001 electrons per bohr³.", "The remaining notes are on the crystal's structure and ground state.", "An estimate puts this formula's other structure higher. It rests on a stored DFT result in VASP's r²SCAN, shifted by a fit to the scale of our DFT code's r²SCAN+rVV10. Only the shift depends on a structure that a learned potential relaxed."]}, "run_times": {"this_property": ["Our DFT code, r²SCAN+rVV10 single point with Bader charges (48 atoms, 36 k-points): 53 s on 16 vCPUs (AMD EPYC)."]}}